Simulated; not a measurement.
{"formula": "Ba2PtZrO6", "space_group": "Fm-3m", "property": "large polarons", "method": {"name": "r²SCAN, by Fröhlich's model and Feynman's solution of it, from the band masses, the Born charges and the vibrations at Γ", "program": "dft", "known_error": "In our tests on six simple semiconductors and halides, the electrons' coupling lay within 20% of the value that follows from measurements in five (listed by Devreese, arXiv:cond-mat/0004497) and was half of it in CuCl (whose measured phonon we took from memory), and holes, edges of d or f bands and compounds of Pb, Bi or Po weren't tested."}, "notes": ["Spin–orbit coupling is left out. Where an edge is made of the levels of Pt, other than s levels, it can change that carrier's mass severalfold, and the other values change with the mass.", "Masses are in electron masses, at the polar phonons' energy from each band edge, and α is the Fröhlich coupling. The model leaves out short-range forces, which can trap a carrier whatever its α.", "The remaining notes are on the crystal's structure and ground state.", "In our tests on compounds of Rh, Ir, Pd, Pt or Au with oxygen or a halogen, the gap in r²SCAN was typically 30 to 50% narrower than HSE06's, which may itself be too wide.", "With spin–orbit coupling a gap in r²SCAN is usually too narrow, so it needn't be nearer the real one than the gap without."], "structure": {"cell": {"a": 8.211}, "sites": [["Ba", "8c", 0.25, 0.25, 0.25], ["Pt", "4a", 0, 0, 0], ["Zr", "4b", 0.5, 0.5, 0.5], ["O", "24e", 0.2464, 0, 0]], "relaxed_in": "r²SCAN", "starting_structure": "a calculated one from the Alexandria database"}, "values": {"electron_frohlich_coupling": 1.82, "electron_polaron_binding_meV": 119, "electron_polaron_mass_m_e": null, "hole_frohlich_coupling": 3.31, "hole_polaron_binding_meV": 220, "hole_polaron_mass_m_e": null, "mean_longitudinal_polar_phonon_meV": 63}, "ground_state": {"method": "r²SCAN", "program": "dft", "energy_above_hull_meV_per_atom": 0, "magnetic_order": "none"}, "notes_on_the_results": {"notes": ["ε∞ is 5.53 and ε₀ is 19.7, and 1/ε∞ − 1/ε₀, as a mean over directions, is 0.130. The longitudinal polar modes that screen most lie between 18 and 89 meV. One mean stands for them only roughly.", "Electrons, at Γ: the conductivity mass is 0.47, and α uses ⟨√m⟩² = 0.85, over 2 bands. Summed over the polar modes, α is 1.82, and with a mean phonon of 63 meV the length √(ħ/2mω) is 8.4 Å. The polaron is bound by 119 meV, and its mass is 0.73. With the band's anisotropy, the coupling adds to the polaron's mass, to first order, as α = 2.38 would in a round band. The bands' mixing, which is left out, would make the polaron heavier. By direction and band, the masses run from about 0.21 to 600 or more, so one mass stands for them only roughly. The conductivity mass and the polaron's mass are unsure, since they depend on how the band is interpolated and averaged between the calculated directions. The band is no ellipsoid, and by a rough estimate its warping could change the polaron's mass by over a fifth. So the polaron's mass counts as no value. At 0.77 Å⁻¹ from this edge the band is still within 0.01 eV of it, so these carriers' values are rough.", "Holes, at X: the conductivity mass is 2.5, and α uses ⟨√m⟩² = 2.8, over 2 bands. Summed over the polar modes, α is 3.31, and with a mean phonon of 63 meV the length √(ħ/2mω) is 4.6 Å. The polaron is bound by 220 meV, and its mass is 7.1. With the band's anisotropy, the coupling adds to the polaron's mass, to first order, as α = 4.74 would in a round band. The bands' mixing, which is left out, would make the polaron heavier. By direction and band, the masses run from about 0.99 to 31 or more, so one mass stands for them only roughly. So heavy a carrier, with so short a length, may really be a small polaron, which this model doesn't describe. Many carriers would lie further from the edge than the band was followed, so the conductivity mass and the polaron's mass are rough. The band is no ellipsoid, and by a rough estimate its warping could change the polaron's mass by over a fifth. So the polaron's mass counts as no value.", "Each band within 0.12 eV of an edge is calculated out to 0.4 Å⁻¹ from it, and interpolated smoothly between the calculated directions. The conductivity mass is from the carriers' mean squared speed in those bands, by Boltzmann's weights. Their kT is set to two fifths of the phonons' energy, so that a parabolic band's current would be carried at that energy.", "For the coupling and the range of masses, a band is taken as a parabola in each direction, which understates α and the polaron's mass where it flattens further out. Where it doesn't reach the phonons' energy, the parabola is fitted where it comes nearest to that, and is rough. In the coupling, a split-off band counts by its Boltzmann factor at 300 K, or is left out if it's over 0.04 eV away and flat in some direction. A polaron's mass is the conductivity mass times the factor that Feynman's whole solution gives for the ellipsoid that best fits its band."]}, "run_times": {"this_property": ["r²SCAN DFPT Γ-point phonons, permittivity and Born charges with their ground state (10 atoms, 5×5×5 k-mesh, further k-points of its own for the field's response): 25 s on 16 vCPUs (AMD EPYC).", "r²SCAN single point with band energies, 2 runs (10 atoms, 4×4×4 k-mesh): 11 s (bands at 49 k-points) and 19 s (bands at 56 k-points) on 4 vCPUs (Intel Xeon).", "r²SCAN single point with band energies (10 atoms, 4×4×4 k-mesh, bands at 169 k-points): 15 s on 4 vCPUs (Intel Xeon).", "Together these used 9.7 vCPU-minutes."]}}